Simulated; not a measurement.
{"formula": "AgAlSn", "space_group": "P-1", "property": "band gap", "method": {"name": "HSE06, without phonons or spin–orbit coupling", "program": "dft", "known_error": "In our tests HSE06 closed several narrow gaps, of up to 0.3 eV, and an optical one of 0.75 eV. A zero can also be false where the real crystal has a lower symmetry."}, "notes": ["The remaining notes are on the crystal's structure and ground state.", "The crystal's structure is within 0.1 Å of space group C2/m.", "r²SCAN puts grey tin, the reference for Sn, about 0.1 eV per atom too far below white tin, the metal (against the real difference in Mehl et al., arXiv:2010.07168). So a metal's formation energy can be about 0.1 eV too high for each Sn atom, as our fit to measured intermetallics also finds, with a wide scatter. That changes its energy above the hull only where elemental Sn is a competing phase."], "values": {"band_gap_eV": 0.0, "band_gap_with_spin_orbit_eV": null}, "structure": {"cell": {"a": 3.181, "b": 4.725, "c": 8.965, "alpha": 77.47, "beta": 80.08, "gamma": 70.47}, "sites": [["Ag", "2i", 0.0166, 0.2848, 0.1843], ["Al", "2i", 0.3333, 0.7606, 0.0746], ["Sn", "2i", 0.3243, 0.2312, 0.6235]], "relaxed_in": "r²SCAN", "starting_structure": "a calculated one from the Alexandria database"}, "ground_state": {"method": "r²SCAN", "program": "dft", "energy_above_hull_meV_per_atom": 134, "band_gap_eV": 0.0, "band_gap_with_spin_orbit_eV": 0.0, "magnetic_order": "none"}, "notes_on_the_results": {"notes": ["HSE06 with spin–orbit coupling wasn't run, since so plain a metal would have no gap with it either."]}, "run_times": {"this_property": ["HSE06 single point with band energies (6 atoms, 144 k-points, bands at 12 k-points): 31 s on 16 vCPUs (Intel Xeon)."]}}